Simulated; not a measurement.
{"formula": "ScFe5", "space_group": "F-43m", "property": "Bader charges", "method": {"name": "r²SCAN, with Bader's analysis of the density", "program": "our DFT code", "known_error": "In our tests on over 100 crystals, our DFT code's and VASP's mean charges of an element differed by 0.01 e in the median, and by about 0.3 e at most, in perchlorates, where our DFT code's match a calculation with all the electrons."}, "notes": ["Sites are numbered by element in the order of the structure's list, and are given only where an element's atoms differ by 0.05 e or more.", "A Bader charge is not an oxidation state: in a salt it's usually smaller, and in an alloy it also counts how the atoms share the space.", "Our own script averages the atoms' charges, and gives any maximum of the density on a bond between two like atoms of a non-metal or metalloid to those atoms.", "Electrons between the atoms, as in an electride, count as an atom's unless the density has a maximum there.", "The remaining notes are on the crystal's structure and ground state.", "r²SCAN puts the magnetic metals Cr, Fe and Co too low in energy beside many of their compounds, so one that has been made can seem unstable, most of all where that element is among its competing phases.", "r²SCAN can give a metal moments that are too large, or that the real one lacks, and can choose the wrong order."], "caution": "The crystal's structure or ground state is in some doubt; see the notes after the results.", "values": {"mean_charges_e": {"Sc": 1.52, "Fe": -0.3}, "charges_of_unlike_sites_e": {"Fe1": 0.04, "Fe2": -0.39}, "mean_basin_volumes_Å3": {"Sc": 10.2, "Fe": 13.9}}, "structure": {"cell": {"a": 6.834}, "sites": [["Sc", "4a", 0, 0, 0], ["Fe", "4c", 0.25, 0.25, 0.25], ["Fe", "16e", 0.6248, 0.6248, 0.6248]], "relaxed_in": "r²SCAN", "starting_structure": "a calculated one from the Alexandria database"}, "ground_state": {"method": "r²SCAN", "program": "our DFT code", "energy_above_hull_meV_per_atom": 42, "magnetic_order": "ferrimagnetic"}, "notes_on_the_results": {"notes": ["The remaining notes are on the crystal's structure and ground state.", "Learned potentials relaxed some other structures of this formula and put them higher, and DFT didn't calculate them, so one may still be lower."]}, "run_times": {"this_property": ["Our DFT code, r²SCAN single point with Bader charges (6 atoms, 10×10×10 k-mesh, spin-polarised): 57 s on 4 vCPUs (AMD EPYC)."]}}